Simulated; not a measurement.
{"formula": "BaCa2Al9", "space_group": "R-3m", "property": "relaxed structure and formation energy", "method": {"name": "r²SCAN", "program": "dft", "known_error": "On alloys and other crystals with few anions or none in our tests, it missed measured formation enthalpies by 0.05 eV per atom and volumes by 1.5% on average. Its competing phases and elements may have used any of our builds. Put on one zero, their energies agreed within 0.13 meV per atom in nine of ten, but about one magnetic run in fifty ended in another state."}, "notes": ["A learned potential took the relaxation's first steps, and DFT finished it. No distortion of lower symmetry was looked for, except any that an order of spins or orbitals brings, so the crystal may be unstable against one.", "The hull is built from a list of measured and predicted phases of these elements, in the same method. Most of those were relaxed by a learned potential and then loosely by DFT, which in a few left the potential's cell as it was.", "The states at the Fermi level are averaged over about 0.1 eV.", "A label such as Al1 counts that element's sites, in the structure's order.", "The formation energy is relative to bcc Ba, fcc Ca and fcc Al.", "Our list of phases has no other structure of this formula, so none was compared."], "structure": {"cell": {"a": 5.769, "c": 26.679}, "sites": [["Ba", "3a", 0, 0, 0], ["Ca", "6c", 0, 0, 0.1422], ["Al", "3b", 0, 0, 0.5], ["Al", "6c", 0, 0, 0.3358], ["Al", "18h", 0.1629, 0.8371, 0.2498]], "relaxed_in": "r²SCAN", "before_relaxation": {"source": "a calculated one from the Alexandria database", "space_group": "R-3m", "cell": {"a": 5.802, "c": 26.743}, "sites": [["Ba", "3a", 0, 0, 0], ["Ca", "6c", 0, 0, 0.142], ["Al", "3b", 0, 0, 0.5], ["Al", "6c", 0, 0, 0.3359], ["Al", "18h", 0.1625, 0.8375, 0.2495]]}}, "values": {"formation_energy_eV_per_atom": -0.257, "energy_above_hull_meV_per_atom": 41, "cohesive_energy_eV_per_atom": 3.47, "band_gap_eV": 0.0, "states_at_fermi_level_per_eV_per_atom": 0.46, "unenhanced_sommerfeld_coefficient_mJ_per_K2_per_mol_of_atoms": 1.08, "density_g_per_cm3": 2.98, "volume_Å3_per_atom": 21.36, "magnetic_order": "none", "dimensions_of_bonding": 3, "is_polar": false, "nearest_neighbours_Å": {"Al–Al": 2.75, "Ca–Al": 3.28, "Ba–Al": 3.33}, "neighbours": {"Ba": "18 Al (6 at 3.33 and 12 at 3.64 Å) and 2 Ca at 3.79 Å", "Ca": "12 Al (6 at 3.28, 3 at 3.30 and 3 at 3.39 Å), 3 Ca at 3.58 Å and 1 Ba at 3.79 Å", "Al1": "6 Al at 2.80 Å and 6 Ca at 3.39 Å [icosahedron]", "Al2": "6 Al (3 at 2.75 and 3 at 2.81 Å) and 3 Ba at 3.33 Å", "Al3": "7 Al at 2.75 to 2.95 Å, 3 Ca (2 at 3.28 and 1 at 3.30 Å) and 2 Ba at 3.64 Å [icosahedron]"}, "lowest_mixture_of_other_formulas": [{"formula": "CaAl2", "space_group": "Fd-3m", "share_of_atoms": 0.5, "formation_energy_eV_per_atom": -0.363, "structure_is_from": "the Materials Project"}, {"formula": "BaAl4", "space_group": "I4/mmm", "share_of_atoms": 0.417, "formation_energy_eV_per_atom": -0.28, "structure_is_from": "the Materials Project"}, {"formula": "Al", "share_of_atoms": 0.083}], "energy_above_that_mixture_meV_per_atom": 41}, "notes_on_the_results": {"notes": ["No moments survive from a start with parallel spins."]}, "run_times": {"relaxation_and_ground_state": ["The learned potential PET-MAD, first guess at the structure, which DFT may not use (12 atoms): 10 s on 4 vCPUs (AMD EPYC).", "r²SCAN single point, 4 runs (12 atoms): from 9 s (32 k-points, spin-polarised) to 15 s (392 k-points) on 4 vCPUs (AMD EPYC), summing to 46 s.", "r²SCAN relaxation (12 atoms, 196 k-points, 4 steps): 9 s on 16 vCPUs (AMD EPYC).", "r²SCAN single point with band energies (12 atoms, 196 k-points, bands at 98 k-points): 9 s on 16 vCPUs (AMD EPYC).", "Together these used 8.5 vCPU-minutes."]}}